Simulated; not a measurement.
{"formula": "GaSb", "space_group": "F-43m", "property": "the elastic constants, and the bulk, shear and Young's moduli", "method": {"name": "small strains, starting from the crystal as relaxed in vdW-DF-cx", "program": "VASP 6.6.1", "run_in": "vdW-DF-cx", "as_run": ["VASP strained the relaxed crystal, in vdW-DF-cx."], "in_general": "The cell is strained slightly along each independent direction, its atoms are relaxed, and the elastic constants are read from the stresses, in the ground state's own method and magnetic order. The moduli are Hill's means for a dense polycrystal at 0 K. They say how a perfect crystal gives at first, and nothing of when it yields or breaks. Our DFT code, VASP or ABINIT gives the forces and stresses, and our own scripts fit the constants to them. Outside our DFT code they also relax the atoms, and they correct VASP's stress for its cutoff."}, "notes": ["VASP strained the relaxed crystal, in vdW-DF-cx."], "values": {"bulk_modulus_in_GPa": 50, "shear_modulus_in_GPa": 30, "Young's_modulus_in_GPa": 75}, "structure": {"cell": {"a": 6.131}, "sites": [["Ga", "4a", 0, 0, 0], ["Sb", "4c", 0.25, 0.25, 0.25]], "relaxed_in": "vdW-DF-cx", "starting_structure": "a calculated one from the Materials Project"}, "notes_on_the_results": {"notes": ["Elastic constants in GPa (atoms relaxed under strains of about 2%): C₁₁ = 77.7, C₁₂ = 36.1, C₄₄ = 38.3.", "A polycrystal, by Hill's mean: bulk modulus 50.0 GPa, shear modulus 30.0 GPa, Young's modulus 74.9 GPa, Poisson's ratio 0.25."]}, "run_times": {"this_calculation": ["The learned potential PET-OMat, finite-difference Hessian to precondition DFT's relaxation, 2 runs (2 atoms): 9 to 10 s each on 4 vCPUs (AMD EPYC).", "VASP, vdW-DF-cx relaxation in a fixed cell for the elastic constants, 2 runs (2 atoms, 19×19×19 k-mesh, 3 steps): 4.7 to 4.9 min each on 16 vCPUs (AMD EPYC).", "Together these used 2.6 vCPU-hours."]}}